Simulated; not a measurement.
{"formula": "K2LaCeS4", "space_group": "P2/m", "property": "Bader charges", "method": {"name": "r²SCAN+rVV10, with Bader's analysis of the density", "program": "our DFT code", "known_error": "In our tests on over 100 crystals, our DFT code's and VASP's mean charges of an element differed by 0.01 e in the median, and by about 0.3 e at most, in perchlorates, where our DFT code's match a calculation with all the electrons."}, "notes": ["A Bader charge is not an oxidation state: in a salt it's usually smaller, and in an alloy it also counts how the atoms share the space.", "Our own script averages the atoms' charges, and gives any maximum of the density on a bond between two like atoms of a non-metal or metalloid to those atoms.", "The remaining notes are on the crystal's structure and ground state.", "r²SCAN leaves the 4f electron of trivalent Ce at the Fermi level, which can make an insulator a metal. A partly filled 4f shell has several states in r²SCAN, and a calculation can end in one that is up to 0.1 eV per atom above the lowest.", "r²SCAN+rVV10 can choose the wrong magnetic order, or give one to a crystal that really has none."], "caution": "The crystal's structure or ground state is in some doubt; see the notes after the results.", "values": {"mean_charges_e": {"K": 0.81, "La": 1.92, "Ce": 1.89, "S": -1.35}, "mean_basin_volumes_Å3": {"K": 21.3, "La": 21.4, "Ce": 20.7, "S": 35.4}}, "structure": {"cell": {"a": 7.353, "b": 4.248, "c": 7.655, "beta": 108.7}, "sites": [["K", "1a", 0, 0, 0], ["K", "1e", 0.5, 0.5, 0], ["La", "1f", 0, 0.5, 0.5], ["Ce", "1g", 0.5, 0, 0.5], ["S", "2m", 0.2396, 0, 0.7116], ["S", "2n", 0.2655, 0.5, 0.2893]], "relaxed_in": "r²SCAN+rVV10", "starting_structure": "a calculated one from the Alexandria database"}, "ground_state": {"method": "r²SCAN+rVV10", "program": "our DFT code", "energy_above_hull_meV_per_atom": 0, "magnetic_order": "ferromagnetic", "kind_of_order_is_decided_in_this_method": false}, "notes_on_the_results": {"notes": ["The remaining notes are on the crystal's structure and ground state.", "The magnetic order is undecided, since the lowest states are too close to rank with confidence.", "The gap depends on the order: in r²SCAN+rVV10 and on the same k-points, another state, with opposed spins and no net moment, has a gap that is 0.07 eV wider.", "Beside the open 4f shell of trivalent Ce, the gap in r²SCAN+rVV10 usually opens at the 4f levels, and one of this size was typically a third of HSE06's in our tests."]}, "run_times": {"this_property": ["Our DFT code, r²SCAN+rVV10 single point with Bader charges (8 atoms, 180 k-points, spin-polarised): 20 s on 16 vCPUs (AMD EPYC)."]}}